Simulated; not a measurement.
{"formula": "Y6AlTe5", "space_group": "C2/m", "property": "electric field gradients and quadrupole couplings", "method": {"name": "r²SCAN+rVV10", "program": "dft", "known_error": "In our tests on 74 crystals, 83 quadrupole couplings of various elements lay typically 10% from the measured ones, and within 25% four times in five, though small ones can be far off."}, "notes": ["The gradients are for atoms at rest. Vzz is the tensor's principal value of largest size. A coupling is the size of eQVzz/h, for the isotope's tabulated quadrupole moment Q (Stone, IAEA, INDC(NDS)-0833, 2021). A site's number counts its element's sites in the structure's order.", "Spin–orbit coupling is left out, which can move the gradients at and beside Te. In our tests it moved some heavy elements' by next to nothing, and Bi's in Bi₂Se₃ by over half."], "caution": "Some of these results are doubtful; see the notes after them.", "structure": {"cell": {"a": 7.528, "b": 12.995, "c": 7.525, "beta": 109.33}, "sites": [["Y", "4i", 0.2311, 0, 0.7598], ["Y", "8j", 0.2342, 0.1567, 0.2351], ["Al", "2a", 0, 0, 0], ["Te", "2d", 0, 0.5, 0.5], ["Te", "4g", 0, 0.3352, 0], ["Te", "4h", 0, 0.1744, 0.5]], "relaxed_in": "r²SCAN+rVV10", "starting_structure": "a calculated one from the Alexandria database"}, "values": {"sites": {"Y1": {"Vzz_1e21_V_per_m2": -3.57, "asymmetry": 0.03}, "Y2": {"Vzz_1e21_V_per_m2": -3.7, "asymmetry": 0.08}, "Al": {"Vzz_1e21_V_per_m2": 0.12, "asymmetry": 0.8, "Vzz_axis": "along b", "isotope": "27Al", "quadrupole_coupling_size_MHz": 0.419, "highest_NQR_line_MHz": 0.115}, "Te1": {"Vzz_1e21_V_per_m2": 7.13, "asymmetry": 0.07}, "Te2": {"Vzz_1e21_V_per_m2": 0.79, "asymmetry": 0.18}, "Te3": {"Vzz_1e21_V_per_m2": -3.94, "asymmetry": 0.06}}}, "ground_state": {"method": "r²SCAN+rVV10", "program": "dft", "energy_above_hull_meV_per_atom": 0, "magnetic_order": "none"}, "notes_on_the_results": {"notes": ["At Al, a coarser mesh of k-points changes the gradient by 13%.", "By Löwdin's projections, Al's p orbital along the axis of Vzz holds 0.94 electrons, and the two across it 0.94 each on average. These counts move charge from anions to cations, so they compare only between sites with like neighbours, and to about 0.03 electron. In our tests an imbalance of under 0.2 electron followed the gradient poorly.", "At Y1, Y2, Te1, Te2 and Te3, a coarser mesh of k-points may change the gradient by up to a quarter, or by 0.04 × 10²¹ V/m² where it is small."]}, "run_times": {"this_property": ["r²SCAN+rVV10 single point with electric field gradients, 2 runs (12 atoms): 16 s (256 k-points) and 22 s (576 k-points) on 16 vCPUs (AMD EPYC).", "r²SCAN+rVV10 single point (12 atoms, 256 k-points): 22 s on 16 vCPUs (AMD EPYC).", "Together these used 16 vCPU-minutes."]}}